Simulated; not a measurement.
{"formula": "Co2BeGe", "space_group": "Fm-3m", "property": "Bader charges", "method": {"name": "r²SCAN, with Bader's analysis of the density", "program": "our DFT code", "known_error": "In our tests on over 100 crystals, our DFT code's and VASP's mean charges of an element differed by 0.01 e in the median, and by about 0.3 e at most, in perchlorates, where our DFT code's match a calculation with all the electrons."}, "notes": ["A Bader charge is not an oxidation state: in a salt it's usually smaller, and in an alloy it also counts how the atoms share the space.", "Our own script averages the atoms' charges, and gives any maximum of the density on a bond between two like atoms of a non-metal or metalloid to those atoms.", "Electrons between the atoms, as in an electride, count as an atom's unless the density has a maximum there.", "The remaining notes are on the crystal's structure and ground state.", "r²SCAN can give a metal moments that are too large, or that the real one lacks, and can choose the wrong order."], "caution": "The crystal's structure or ground state is in some doubt; see the notes after the results.", "values": {"mean_charges_e": {"Co": -0.74, "Be": 1.55, "Ge": -0.07}, "mean_basin_volumes_Å3": {"Co": 12.9, "Be": 2.2, "Ge": 12.5}}, "structure": {"cell": {"a": 5.453}, "sites": [["Co", "8c", 0.25, 0.25, 0.25], ["Be", "4a", 0, 0, 0], ["Ge", "4b", 0.5, 0.5, 0.5]], "relaxed_in": "r²SCAN", "starting_structure": "a calculated one from the Materials Project"}, "ground_state": {"method": "r²SCAN", "program": "our DFT code", "energy_above_hull_meV_per_atom": 0, "magnetic_order": "antiferromagnetic"}, "notes_on_the_results": {"notes": ["The remaining notes are on the crystal's structure and ground state.", "In its magnetic order, a distortion strains the crystal by up to 1.3%, which is averaged out in the structure that is given."]}, "run_times": {"this_property": ["Our DFT code, r²SCAN single point with Bader charges (8 atoms, 1,134 k-points, spin-polarised): 55 s on 4 vCPUs (Intel Xeon)."]}}